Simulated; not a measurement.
{"formula": "NH4Sc(NH3)F4", "space_group": "C2", "property": "relaxed structure and formation energy", "method": {"name": "r²SCAN+rVV10", "program": "dft", "known_error": "On molecular and organic crystals with hydrogen in our tests, none with a Hubbard U, it put 14 formation energies 0.1 eV per atom below their measured enthalpies, and made volumes 5% too small, on average. Its competing phases and elements may have used any of our builds. Put on one zero, their energies agreed within 0.13 meV per atom in nine of ten, but about one magnetic run in fifty ended in another state."}, "notes": ["DFT took every step of the relaxation. No distortion of lower symmetry was looked for, except any that an order of spins or orbitals brings, so the crystal may be unstable against one.", "The hull is built from a list of measured and predicted phases of these elements, in the same method. Most of those were relaxed by a learned potential and then loosely by DFT, which in a few left the potential's cell as it was.", "In our tests the cohesive energies of 22 transition metals missed by 0.4 eV per atom on average, and a compound carries its elements' errors in proportion.", "The formation energy leaves out zero-point energy, which matters with so much hydrogen, and in our tests those of compounds rich in N–H bonds lay 0.06 to 0.19 eV per atom below their measured enthalpies.", "A label such as Sc1 counts that element's sites, in the structure's order.", "The gap in r²SCAN+rVV10 is typically 20 to 30% too narrow, by our tests."], "caution": "Some of these results are doubtful; see the notes after them.", "structure": {"cell": {"a": 10.205, "b": 6.719, "c": 7.66, "beta": 115.07}, "sites": [["Sc", "2a", 0, 0, 0], ["Sc", "2b", 0, 0.0038, 0.5], ["N", "4c", 0.0986, 0.5108, 0.3419], ["N", "4c", 0.2359, 0.0022, 0.053], ["H", "4c", 0.0195, 0.6031, 0.3443], ["H", "4c", 0.0601, 0.4368, 0.211], ["H", "4c", 0.1296, 0.4106, 0.4541], ["H", "4c", 0.1855, 0.5976, 0.3551], ["H", "4c", 0.2163, 0.6255, 0.8674], ["H", "4c", 0.217, 0.3833, 0.8597], ["H", "4c", 0.2367, 0.4956, 0.0597], ["F", "2a", 0, 0.2978, 0], ["F", "2a", 0, 0.714, 0], ["F", "4c", 0.0757, 0.011, 0.2922], ["F", "4c", 0.1335, 0.7901, 0.651], ["F", "4c", 0.1502, 0.2161, 0.6317]], "relaxed_in": "r²SCAN+rVV10", "before_relaxation": {"source": "a guess, made by putting other elements into another crystal's structure, and relaxing or resizing it with learned potentials", "space_group": "P1", "cell": {"a": 6.381, "b": 6.418, "c": 7.92, "alpha": 68.23, "beta": 68.48, "gamma": 63.98}, "sites": [["Sc", "1a", 0, 0, 0], ["Sc", "1a", 0.0071, 0.9912, 0.5004], ["N", "1a", 0.2394, 0.2251, 0.4121], ["N", "1a", 0.3829, 0.3733, 0.8401], ["N", "1a", 0.6343, 0.5936, 0.1683], ["N", "1a", 0.7724, 0.7618, 0.5863], ["H", "1a", 0.1624, 0.3909, 0.3322], ["H", "1a", 0.2073, 0.4308, 0.913], ["H", "1a", 0.2793, 0.2503, 0.5139], ["H", "1a", 0.3984, 0.1508, 0.3253], ["H", "1a", 0.4028, 0.4905, 0.71], ["H", "1a", 0.417, 0.207, 0.8249], ["H", "1a", 0.4869, 0.741, 0.1424], ["H", "1a", 0.4926, 0.3492, 0.9172], ["H", "1a", 0.5975, 0.4848, 0.3004], ["H", "1a", 0.6083, 0.8384, 0.6693], ["H", "1a", 0.7058, 0.5001, 0.0668], ["H", "1a", 0.7392, 0.7307, 0.4835], ["H", "1a", 0.7687, 0.6469, 0.1626], ["H", "1a", 0.8453, 0.5964, 0.6719], ["F", "1a", 0.0488, 0.6549, 0.1304], ["F", "1a", 0.0713, 0.0358, 0.2207], ["F", "1a", 0.2963, 0.6998, 0.5128], ["F", "1a", 0.3493, 0.9435, 0.874], ["F", "1a", 0.649, 0.0801, 0.1182], ["F", "1a", 0.7106, 0.2741, 0.4955], ["F", "1a", 0.9185, 0.3557, 0.892], ["F", "1a", 0.9504, 0.9503, 0.7782]]}}, "values": {"formation_energy_eV_per_atom": -1.762, "energy_above_hull_meV_per_atom": 0, "cohesive_energy_eV_per_atom": 4.17, "band_gap_eV": 6.13, "gap_is_direct": true, "least_direct_gap_eV": 6.13, "density_g_per_cm3": 2.18, "volume_Å3_per_atom": 8.5, "magnetic_order": "none", "dimensions_of_bonding": 1, "is_polar": true, "nearest_neighbours_Å": {"N–H": 1.01, "H–F": 1.74, "Sc–F": 1.92}, "neighbours": {"Sc1": "4 F (1 at 1.92, 1 at 2.00 and 2 at 2.04 Å) and 2 N at 2.27 Å [ScF₄N₂ octahedron, angles 86 to 94°]", "Sc2": "6 F (2 at 1.98, 2 at 2.02 and 2 at 2.04 Å) [ScF₆ octahedron, angles 85 to 95°]", "N1": "4 H (1 at 1.02, 2 at 1.03 and 1 at 1.04 Å)", "N2": "3 H (1 at 1.01 and 2 at 1.02 Å) and 1 Sc at 2.27 Å", "H1": "1 N at 1.02 Å, facing 1 F at 2.02 Å (N–H···F 179°)", "H2": "1 N at 1.04 Å, facing 1 F at 1.74 Å (N–H···F 176°)", "H3, H4, H5 and H6": "1 N at 1.02 to 1.03 Å, facing 1 F at 1.82 to 1.94 Å (N–H···F 158 to 171°)", "H7": "1 N at 1.01 Å, facing 1 F at 2.47 Å (N–H···F 123°)", "F1 and F5": "2 H at 1.74 to 1.83 Å (bonded to other atoms) and 1 Sc at 2.00 to 2.02 Å", "F2": "1 Sc at 1.92 Å", "F3": "2 Sc at 2.04 Å (140° apart)", "F4": "1 H at 1.87 Å (bonded to another atom) and 1 Sc at 1.98 Å"}, "shortest_distances_of_other_pairs_Å": {"Sc–Sc": 3.83}, "lowest_mixture_of_other_formulas": [{"formula": "NH4ScF4", "space_group": "Pnma", "share_of_atoms": 0.714, "formation_energy_eV_per_atom": -2.307, "structure_is_from": "the Materials Project"}, {"formula": "NH3", "space_group": "P2_13", "share_of_atoms": 0.286, "formation_energy_eV_per_atom": -0.365, "structure_is_from": "the Materials Project"}], "energy_above_that_mixture_meV_per_atom": -10, "lower_form_from_a_second_start": {"space_group": "P-1", "cell": {"a": 6.135, "b": 6.303, "c": 7.663, "alpha": 68.07, "beta": 69.02, "gamma": 66.34}, "sites": [["Sc", "1a", 0, 0, 0], ["Sc", "1b", 0, 0, 0.5], ["N", "2i", 0.2465, 0.2206, 0.4424], ["N", "2i", 0.4011, 0.402, 0.8405], ["H", "2i", 0.17, 0.3953, 0.3737], ["H", "2i", 0.278, 0.4706, 0.9535], ["H", "2i", 0.2947, 0.2179, 0.5572], ["H", "2i", 0.3648, 0.5173, 0.7089], ["H", "2i", 0.3916, 0.2366, 0.8538], ["H", "2i", 0.4047, 0.1565, 0.3458], ["H", "2i", 0.4243, 0.6195, 0.1585], ["F", "2i", 0.0618, 0.0846, 0.2066], ["F", "2i", 0.1238, 0.6483, 0.1316], ["F", "2i", 0.2855, 0.7096, 0.5008], ["F", "2i", 0.3432, 0.9871, 0.8457]]}}, "notes_on_the_results": {"notes": ["The crystal's relaxation began in space group P1 with 28 atoms in the primitive cell, and ended within 0.03 Å of the higher symmetry of space group C2.", "Through its 2 N and 4 F, Sc1 shares corners with 2 Sc (Sc–F–Sc 140°). Through its 6 F, Sc2 shares corners with 2 Sc (Sc–F–Sc 140°).", "The strongest bonds, judged by their lengths, form chains and separate NH₄ groups, and the shortest contact between those is H–F at 1.74 Å. Between atoms other than H it is N–F at 2.74 Å.", "Started from a learned potential's guess instead, DFT relaxes the crystal into another form, with space group P-1 and 8.72 Å³ per atom, which is 3 meV per atom lower.", "Neighbours in that form: Sc1 has 6 F (2 at 2.00, 2 at 2.01 and 2 at 2.04 Å) [ScF₆ octahedron]. Sc2 has 4 F (2 at 1.96 and 2 at 2.03 Å) and 2 N at 2.27 Å [ScF₄N₂ octahedron, angles 86 to 94°]. N1 has 3 H at 1.02 Å and 1 Sc at 2.27 Å. N2 has 4 H (3 at 1.03 and 1 at 1.04 Å). H1, H2, H6 and H7 have 1 N at 1.02 to 1.03 Å, and face 1 F at 1.84 to 1.97 Å (N–H···F 150 to 174°). H3 has 1 N at 1.02 Å, and faces 1 F at 2.19 Å (N–H···F 140°). H4 and H5 have 1 N at 1.03 to 1.04 Å, and face 1 F at 1.70 to 1.74 Å (N–H···F 170 to 176°). F1 has 2 Sc at 2.03 and 2.04 Å (140° apart). F2 has 2 H at 1.84 and 1.86 Å on other atoms and 1 Sc at 2.01 Å. F3 and F4 have 1 H at 1.70 to 1.74 Å on another atom and 1 Sc at 1.96 to 2.00 Å. The shortest Sc–Sc distance is 3.83 Å.", "In that form the strongest bonds, judged by their lengths, form chains and separate NH₄ groups, and the shortest contact between those is H–F at 1.70 Å. Between atoms other than H it is N–F at 2.74 Å.", "The other values and the later notes are of the crystal, and not of that form.", "The formation energy is relative to hcp Sc (ferromagnetic in r²SCAN+rVV10, unlike the real metal; the moments lower that metal by about 40 meV per Sc atom), N₂ molecules, H₂ molecules and F₂ molecules.", "No other structure of this formula was found to lie lower.", "No moments survive from a start with parallel spins.", "The band gap is direct, at Γ."]}, "run_times": {"relaxation_and_ground_state": ["The learned potential PET-MAD, first guess at the structure, which DFT may not use (28 atoms): 19 s on 4 vCPUs (AMD EPYC).", "r²SCAN+rVV10 single point, 2 runs (28 atoms, 48 k-points, spin-polarised): 17 to 20 s each on 16 vCPUs (Intel Xeon).", "r²SCAN+rVV10 relaxation, 6 runs (28 atoms): from 11 s (36 k-points, 2 steps) to 30 s (48 k-points, 9 steps) on 16 vCPUs (Intel Xeon), summing to 2.1 min.", "r²SCAN+rVV10 single point with band energies, 2 runs (28 atoms, 48 k-points): 8 s (bands at 7 k-points) and 26 s (bands at 154 k-points) on 16 vCPUs (Intel Xeon).", "Together these used 54 vCPU-minutes."]}}